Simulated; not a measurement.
{"formula": "C15H11Cl2NO4", "space_group": "P-1", "property": "relaxed structure and formation energy", "method": {"name": "r²SCAN+rVV10", "program": "dft", "known_error": "On molecular and organic crystals with hydrogen in our tests, none with a Hubbard U, it put 14 formation energies 0.1 eV per atom below their measured enthalpies, and made volumes 5% too small, on average. Its competing phases and elements may have used any of our builds. Put on one zero, their energies agreed within 0.13 meV per atom in nine of ten, but about one magnetic run in fifty ended in another state."}, "notes": ["The hull is built from a list of measured and predicted phases of these elements, in the same method. Most of those were relaxed by a learned potential and then loosely by DFT, which in a few left the potential's cell as it was.", "The formation energy leaves out zero-point energy, which matters with so much hydrogen.", "The cohesive energy is relative to free atoms, and not to free molecules.", "An organic compound can lie far above the hull and still keep, since its bonds change only over high barriers.", "The groups are judged by their atoms' distances, and leave out bonds to metals.", "A label such as C1 counts that element's sites, in the structure's order.", "The formation energy is relative to graphite, H₂ molecules, O₂ molecules, N₂ molecules and Cl₂ molecules.", "Our list of phases has no other structure of this formula, so none was compared."], "caution": "Some of these results are doubtful; see the notes after them.", "values": {"formation_energy_eV_per_atom": -0.169, "energy_above_hull_meV_per_atom": 368, "cohesive_energy_eV_per_atom": 5.02, "band_gap_eV": 1.93, "gap_is_direct": false, "least_direct_gap_eV": 1.97, "density_g_per_cm3": 1.59, "volume_Å3_per_atom": 10.74, "magnetic_order": "none", "covalent_groups_of_non_metals_per_formula_unit": {"C15H11Cl2NO4": 1}, "dimensions_of_bonding": 0, "is_polar": false, "nearest_neighbours_Å": {"H–O": 0.98, "C–H": 1.08, "C–O": 1.22, "O–N": 1.23, "C–C": 1.38, "C–Cl": 1.74}, "neighbours": {"C1, C4, C5, C6, C9, C10 and C11": "1 H at 1.08 to 1.09 Å and 2 C at 1.38 to 1.40 Å (C–C–C 118 to 122°)", "C2 and C3": "2 C at 1.39 to 1.40 Å (122° apart) and 1 Cl at 1.74 Å", "C7": "2 C at 1.38 and 1.39 Å and 1 N at 1.46 Å", "C8 and C12": "3 C at 1.39 to 1.51 Å", "C13": "1 H at 1.10 Å, 1 O at 1.41 Å and 2 C at 1.51 and 1.52 Å", "C14": "1 O at 1.22 Å and 2 C at 1.49 and 1.50 Å", "C15": "2 H at 1.09 and 1.10 Å (106° apart) and 2 C at 1.50 and 1.52 Å (C–C–C 114°)", "H1, H2, H3, H4, H5, H6, H7, H8, H9 and H10": "1 C at 1.08 to 1.10 Å", "H11": "1 O at 0.98 Å, facing 1 O at 1.79 Å (O–H···O 174°)", "O1 and O2": "1 N at 1.23 Å", "O3": "1 H at 0.98 Å and 1 C at 1.41 Å", "O4": "1 C at 1.22 Å", "N": "2 O at 1.23 Å (124° apart) and 1 C at 1.46 Å", "Cl1 and Cl2": "1 C at 1.74 Å"}, "lowest_mixture_of_other_formulas": [{"formula": "C", "share_of_atoms": 0.439}, {"formula": "(H3O)Cl·2H2O", "space_group": "Cc", "share_of_atoms": 0.333, "formation_energy_eV_per_atom": -1.036, "structure_is_from": "the Materials Project"}, {"formula": "NH4Cl", "space_group": "P-43m", "share_of_atoms": 0.182, "formation_energy_eV_per_atom": -0.706, "structure_is_from": "the Materials Project"}, {"formula": "CO2", "space_group": "Pa-3", "share_of_atoms": 0.045, "formation_energy_eV_per_atom": -1.384, "structure_is_from": "the Materials Project"}], "energy_above_that_mixture_meV_per_atom": 368}, "structure": {"cell": {"a": 7.2, "b": 8.56, "c": 11.932, "alpha": 77.4, "beta": 82.74, "gamma": 83.31}, "sites": [["C", "2i", 0.0355, 0.275, 0.1528], ["C", "2i", 0.0415, 0.5674, 0.8553], ["C", "2i", 0.0831, 0.8398, 0.8514], ["C", "2i", 0.2012, 0.5563, 0.5681], ["C", "2i", 0.222, 0.7176, 0.5603], ["C", "2i", 0.2305, 0.5233, 0.8679], ["C", "2i", 0.2638, 0.4891, 0.4724], ["C", "2i", 0.2738, 0.8014, 0.865], ["C", "2i", 0.3039, 0.8087, 0.4587], ["C", "2i", 0.3446, 0.6412, 0.8728], ["C", "2i", 0.3452, 0.5767, 0.3705], ["C", "2i", 0.3651, 0.7389, 0.3633], ["C", "2i", 0.3987, 0.9286, 0.872], ["C", "2i", 0.4503, 0.8299, 0.2511], ["C", "2i", 0.4719, 0.0139, 0.7514], ["H", "2i", 0.1376, 0.483, 0.6459], ["H", "2i", 0.1839, 0.242, 0.1592], ["H", "2i", 0.1731, 0.7725, 0.6337], ["H", "2i", 0.2869, 0.3991, 0.8753], ["H", "2i", 0.3163, 0.9352, 0.4538], ["H", "2i", 0.3145, 0.0163, 0.9166], ["H", "2i", 0.3602, 0.0414, 0.6937], ["H", "2i", 0.3937, 0.5209, 0.2978], ["H", "2i", 0.421, 0.067, 0.2861], ["H", "2i", 0.4919, 0.6086, 0.8853], ["H", "2i", 0.4826, 0.1625, 0.9869], ["O", "2i", 0.1821, 0.2398, 0.5728], ["O", "2i", 0.2879, 0.2639, 0.3923], ["O", "2i", 0.4425, 0.137, 0.0695], ["O", "2i", 0.4607, 0.7711, 0.1656], ["N", "2i", 0.2433, 0.3188, 0.4797], ["Cl", "2i", 0.0123, 0.9618, 0.1622], ["Cl", "2i", 0.1053, 0.5769, 0.1508]], "relaxed_in": "r²SCAN+rVV10", "before_relaxation": {"source": "a measured one from the Crystallography Open Database", "space_group": "P-1", "cell": {"a": 7.444, "b": 8.546, "c": 12.257, "alpha": 77.86, "beta": 81.28, "gamma": 83.18}, "sites": [["C", "2i", 0.0294, 0.2732, 0.1532], ["C", "2i", 0.0414, 0.5687, 0.8535], ["C", "2i", 0.0882, 0.8367, 0.8511], ["C", "2i", 0.2019, 0.5719, 0.5597], ["C", "2i", 0.218, 0.7337, 0.5492], ["C", "2i", 0.2198, 0.5245, 0.8656], ["C", "2i", 0.2664, 0.5033, 0.4695], ["C", "2i", 0.2704, 0.7981, 0.865], ["C", "2i", 0.2985, 0.8221, 0.4497], ["C", "2i", 0.334, 0.6383, 0.8714], ["C", "2i", 0.3452, 0.5872, 0.3696], ["C", "2i", 0.362, 0.7496, 0.3585], ["C", "2i", 0.394, 0.9228, 0.8713], ["C", "2i", 0.4509, 0.8379, 0.2483], ["C", "2i", 0.47, 0.0086, 0.7542], ["H", "2i", 0.1487, 0.5117, 0.6265], ["H", "2i", 0.1518, 0.2425, 0.1603], ["H", "2i", 0.1743, 0.7839, 0.6096], ["H", "2i", 0.2654, 0.4175, 0.87], ["H", "2i", 0.31, 0.9308, 0.444], ["H", "2i", 0.3245, 0.0022, 0.9122], ["H", "2i", 0.3729, 0.0312, 0.7071], ["H", "2i", 0.387, 0.5357, 0.3096], ["H", "2i", 0.4362, 0.0634, 0.2782], ["H", "2i", 0.4558, 0.6066, 0.8797], ["H", "2i", 0.492, 0.164, 0.993], ["O", "2i", 0.1969, 0.2536, 0.5713], ["O", "2i", 0.2981, 0.2726, 0.3963], ["O", "2i", 0.4518, 0.1466, 0.073], ["O", "2i", 0.4612, 0.7781, 0.1658], ["N", "2i", 0.2534, 0.3292, 0.4793], ["Cl", "2i", 0.001, 0.9629, 0.1609], ["Cl", "2i", 0.1041, 0.5725, 0.1535]]}}, "measured": ["Measured at 298 K: a = 7.444 Å, b = 8.546 Å, c = 12.257 Å, α = 77.86°, β = 81.28° and γ = 83.18° (Luo, Acta Crystallographica E, 2007; COD 2213192). The relaxed volume is 5.5% smaller. In the measured cell, the relaxed fractional coordinates put every atom but H within 0.18 Å of its measured place, and every H within 0.32 Å. A measured place of H is often rough, above all where it was found with X-rays, which hardly see H and put it too near the atom that it is bonded to."], "notes_on_the_results": {"notes": ["DFT reaches this structure both by itself and after a learned potential has taken the relaxation's first steps. No distortion of lower symmetry was looked for, except any that an order of spins or orbitals brings, so the crystal may be unstable against one.", "Its volume ends 6% smaller than in the measured structure from which it began. The calculation leaves out thermal and zero-point expansion.", "The strongest bonds, judged by their lengths, form separate C₁₅H₁₁O₄NCl₂ groups, and the shortest contact between those is H–O at 1.79 Å. Between atoms other than H it is O–O at 2.77 Å.", "No moments survive from a start with parallel spins.", "The band gap is indirect, from the zone-boundary point k = (0, 0, 0.5) to the zone-boundary point k = (0.5, 0.5, 0.5). The least direct gap lies at the zone-boundary point k = (0.5, 0, 0.5). Here k is in the reciprocal axes of the conventional cell.", "In our tests on crystals of molecules, so narrow a gap in r²SCAN+rVV10 was typically 25 to 40% narrower than HSE06's, which may itself be too narrow."]}, "run_times": {"relaxation_and_ground_state": ["The learned potential PET-MAD, first guess at the structure, which DFT may not use (66 atoms): 31 s on 4 vCPUs (AMD EPYC).", "r²SCAN+rVV10 single point, 2 runs (66 atoms, 18 k-points, spin-polarised): 18 to 34 s each on 16 vCPUs (Intel Xeon).", "r²SCAN+rVV10 relaxation, 3 runs (66 atoms): from 28 s (12 k-points, 12 steps) to 43 s (72 k-points, 2 steps) on 16 vCPUs (Intel Xeon), summing to 1.8 min.", "r²SCAN+rVV10 single point with band energies, 2 runs (66 atoms, 18 k-points): 28 s (bands at 53 k-points) and 55 s (bands at 96 k-points) on 16 vCPUs.", "Together these used 67 vCPU-minutes."]}}